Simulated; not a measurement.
{"formula": "Ag2AuSnTe4", "space_group": "I-42m", "property": "Bader charges", "method": {"name": "r²SCAN+rVV10, with Bader's analysis of the density", "program": "our DFT code", "known_error": "In our tests on over 100 crystals, our DFT code's and VASP's mean charges of an element differed by 0.01 e in the median, and by about 0.3 e at most, in perchlorates, where our DFT code's match a calculation with all the electrons."}, "notes": ["A Bader charge is not an oxidation state: in a salt it's usually smaller, and in an alloy it also counts how the atoms share the space.", "Our own script averages the atoms' charges, and gives any maximum of the density on a bond between two like atoms of a non-metal or metalloid to those atoms.", "Electrons between the atoms, as in an electride, count as an atom's unless the density has a maximum there.", "The values leave out spin–orbit coupling."], "structure": {"cell": {"a": 6.267, "c": 12.948}, "sites": [["Ag", "4d", 0, 0.5, 0.25], ["Au", "2a", 0, 0, 0], ["Sn", "2b", 0, 0, 0.5], ["Te", "8i", 0.2435, 0.2435, 0.1258]], "relaxed_in": "r²SCAN+rVV10", "starting_structure": "a calculated one from the Alexandria database"}, "values": {"mean_charges_e": {"Ag": 0.11, "Au": -0.24, "Sn": 0.77, "Te": -0.19}, "mean_basin_volumes_Å3": {"Ag": 24.8, "Au": 28.9, "Sn": 26.9, "Te": 37.2}}, "ground_state": {"method": "r²SCAN+rVV10", "program": "our DFT code", "energy_above_hull_meV_per_atom": 75, "magnetic_order": "none"}, "run_times": {"this_property": ["Our DFT code, r²SCAN+rVV10 single point with Bader charges (8 atoms, 392 k-points): 41 s on 4 vCPUs (AMD EPYC)."]}}